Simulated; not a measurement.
{"formula": "Ag2MgTeS4", "space_group": "Imma", "property": "optical response and colour of a metal", "method": {"name": "r²SCAN", "program": "dft", "known_error": "In our tests on 21 metals, its reflectance near 633 nm missed the measured one by 4 percentage points in the median, but by 19 to 28 in copper, TiN and AuAl₂, and in an earlier test by 38 in VN."}, "notes": ["The spectrum is that of independent particles, without local fields or spin–orbit coupling. The free electrons' damping isn't calculated, but taken as 0.1 eV. The transitions between bands are smeared by 0.1 eV, and their lifetimes, which would smooth peaks and dips, are left out.", "A reflectance is a flat surface's at normal incidence, and the colour is that of its mirror reflection in daylight. They and ε are means over polarisations. The film is free-standing and has that mean ε, and the sunlight is AM1.5G. The sphere is far smaller than the wavelength, and a value for a range is a mean over photon energy. The dip is the lowest clear local minimum from 390 to 750 nm, and its place is only rough.", "r²SCAN puts the filled d bands of Ag too high, so any transitions from them begin too low, in a true metal by some tenths of an eV.", "The remaining notes are on the crystal's structure and ground state.", "r²SCAN puts Cu's and Ag's filled d levels too high, so such a compound's gap is typically 0.6 to 1.1 eV too narrow, and can close."], "caution": "Some of these results are doubtful; see the notes after them.", "values": {"unscreened_plasma_energy_of_free_electrons_eV": null, "polarisation_of_plasmon_and_onset": "none, as they are those of the mean ε", "lowest_plasmon_eV": null, "interband_onset_eV": null, "reflectance_percent": {"450 nm": 56, "550 nm": 50, "633 nm": 48, "650 nm": 49}, "permittivity_at_633_nm": {"ε1": 9.0, "ε2": 19}, "dip_in_reflectance": {"wavelength_nm": 610, "reflectance_percent": 47}, "interband_ε2": {"0.5 eV": 0.89, "0.75 eV": 4.6, "1 eV": 12, "1.25 eV": 14, "1.5 eV": 20, "2 eV": 19, "3 eV": 13, "5 eV": 5.3}, "colour_CIELAB": {"L*": 76, "a*": -1, "b*": -6, "C*": 6}, "sunlight_absorbed_by_an_opaque_piece_percent": 51, "daylight_through_a_10_nm_film_percent": 21, "width_of_hyperbolic_range_eV": 0.0, "absorption_of_a_small_sphere_in_water_um2_per_um3": {"400 to 700 nm": 13, "700 to 1350 nm": 2.8}, "mean_interband_ε2_from_800_to_2500_nm": 11}, "structure": {"cell": {"a": 7.596, "b": 7.722, "c": 10.786}, "sites": [["Ag", "4a", 0, 0, 0], ["Ag", "4c", 0.25, 0.25, 0.25], ["Mg", "4d", 0.25, 0.25, 0.75], ["Te", "4b", 0, 0, 0.5], ["S", "8h", 0, 0.0152, 0.7476], ["S", "8i", 0.2498, 0.25, 0.5068]], "relaxed_in": "r²SCAN", "starting_structure": "a calculated one from the Alexandria database"}, "ground_state": {"method": "r²SCAN", "program": "dft", "energy_above_hull_meV_per_atom": 76, "magnetic_order": "none"}, "notes_on_the_results": {"notes": ["In this method it is a semimetal, whose few free carriers depend on how the Fermi level is smeared. Their plasma energy comes out about 1.2 eV (1.0 along a, 1.2 along b and 1.5 along c), which is too rough to count as a value, and the plasmon gets none either.", "Up to 8 eV, the mean ε₂ of the transitions between bands has local peaks of 25 at 1.7 eV, 23 at 2.4 eV and 8.1 at 5.6 eV. It is already over 1 at 0.3 eV, the lowest energy that is looked at, so no onset is given.", "At 633 nm, depending on the polarisation, it reflects 45% along a, 53% along b and 46% along c, a contrast of 8 points.", "Between 0.5 and 5 eV, a small sphere of it in water absorbs with its most prominent peak at 3.68 eV, where its cross-section for each volume is 63 μm² per μm³ and ε is −1.6 + 5.2i for the polarisation that absorbs most. The sphere's plasmon needs ε₁ near −3.5 and a small ε₂.", "From 6.30 eV to 6.89 eV, ε₁ is negative for one polarisation and positive for another, and that is the widest of several such stretches. But to count as hyperbolic it has to be larger in size than ε₂ in both, and no such range is 0.05 eV wide. Within that stretch it comes nearest at 6.72 eV, where ε is 0.26 + 4.6i along a, −0.22 + 4.6i along b and −0.32 + 5.4i along c."]}, "run_times": {"this_property": ["r²SCAN single point with independent-particle optics (16 atoms, 192 k-points, 180 bands, k·p interpolation between the k-points): 2.4 min on 4 vCPUs (AMD EPYC)."]}}